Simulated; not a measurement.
{"formula": "Ca3GeO", "space_group": "Pnma", "property": "refractive index and optical absorption", "method": {"name": "r²SCAN by independent particles, moved to HSE06's gap, without excitons, local fields, phonons or spin–orbit coupling", "program": "dft", "known_error": "In our tests on 54 crystals with direct gaps over 1.2 eV, it missed the refractive index measured below the gap by 3% on average, while Abbe numbers were about a quarter too high, and absorption near the edge was often only half the measured."}, "caution": "Some of these results are doubtful; see the notes after them.", "structure": {"cell": {"a": 6.649, "b": 9.413, "c": 6.669}, "sites": [["Ca", "4c", 0.002, 0.25, 0.0384], ["Ca", "8d", 0.2353, 0.0195, 0.7352], ["Ge", "4c", 0.4934, 0.25, -0.0011], ["O", "4a", 0, 0, 0]], "relaxed_in": "r²SCAN", "starting_structure": "a measured one from the Crystallography Open Database"}, "values": {"refractive_index_at_long_wavelengths": 3.46, "electronic_permittivity": 12.0, "refractive_index_at_589_nm": 3.39, "refractive_index_at_589_nm_by_polarisation": {"along a": 3.37, "along b": 3.4, "along c": 3.41}, "birefringence_at_long_wavelengths": 0.016, "birefringence_at_589_nm": 0.033, "abbe_number": null, "onset_of_direct_absorption_at_1_per_μm_eV": 0.7, "onset_above_band_gap_eV": 0.02, "onset_of_direct_absorption_at_10_per_μm_eV": 1.29, "direct_absorption_at_589_nm_per_μm": 24, "efficiency_of_an_ideal_solar_cell_0.5_μm_thick_by_direct_absorption_percent": 22.4}, "measured": ["The measured optical gap is 0.8 eV, from a Tauc plot for a direct gap, at room temperature, by diffuse reflectance, on a pressed powder, for the crystal whose published structure has space group Imma (Ohashi et al., 2020).", "A measured optical gap includes the effect of vibrations, which usually narrow it, by as much as 1 eV in the widest gaps. The exciton's binding lowers it too, and only some calculations include that. It can lie above a calculated one where the gap is indirect or forbidden, or where it is read from a Tauc plot, which depends on the kind of transition that is assumed."], "ground_state": {"method": "r²SCAN", "program": "dft", "energy_above_hull_meV_per_atom": 0, "magnetic_order": "none"}, "notes_on_the_results": {"notes": ["Every transition is moved up by 0.25 eV, which makes the least direct gap 0.68 eV, as in HSE06. That is also its band gap.", "The transition across r²SCAN's least direct gap, at Γ, is allowed: its Kane energy 2|p|²/m is 3.9 eV, as a mean over polarisations. Several states lie at each end, and the Kane energy is summed over those at one end.", "The polarisations' onsets lie close together: their spread, from where one reaches 1 per μm to where all do, is 0.01 eV.", "Up to 8 eV, the mean ε₂, smoothed, has peaks of 9.7 at 2.7 eV and 14 at 3.7 eV.", "Light of 589 nm lies above the direct gap, so the index there is the real part of a complex one, which we haven't tested and which can change fast with the wavelength. The mean index doesn't rise from 656 nm to 486, where it is 3.45 and 3.33, so it has no Abbe number.", "Sunlight (AM1.5G) offers 61.1 mA/cm² above the band gap of 0.68 eV, of which a film 500 nm thick on a mirror, with no reflection at its front, absorbs 60.3. With only the radiative loss of a perfect absorber with that gap, a film's efficiency would be 22.4%.", "Spin–orbit coupling, which is left out, narrows the band gap by 0.05 eV, and may move the onsets by as much.", "The onsets share the error of HSE06's gap. In our tests on 27 semiconductors to which it gave under 1 eV, HSE06 missed the measured gap by 0.2 eV on average.", "The remaining notes are on the crystal's structure and ground state.", "In r²SCAN, a gap as narrow as this crystal's is often half the real one, or less."]}, "run_times": {"this_property": ["HSE06 single point (20 atoms, 32 k-points): 2.0 min on 16 vCPUs (AMD EPYC).", "r²SCAN single point with independent-particle optics, 2 runs (20 atoms, 90 k-points): 29 s (1 k-point for the optics, 85 empty bands) and 15 min (140 empty bands) on 4 vCPUs (AMD EPYC).", "Together these used 94 vCPU-minutes."]}}